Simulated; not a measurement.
{"formula": "Pt5InSn", "space_group": "P4/mmm", "property": "optical response and colour of a metal", "method": {"name": "r²SCAN", "program": "dft", "known_error": "In our tests on 21 metals, its reflectance near 633 nm missed the measured one by 4 percentage points in the median, but by 19 to 28 in copper, TiN and AuAl₂, and in an earlier test by 38 in VN."}, "notes": ["The spectrum is that of independent particles, without local fields or spin–orbit coupling. The free electrons' damping isn't calculated, but taken as 0.1 eV. The transitions between bands are smeared by 0.1 eV, and their lifetimes, which would smooth peaks and dips, are left out.", "A reflectance is a flat surface's at normal incidence, and the colour is that of its mirror reflection in daylight. They and ε are means over polarisations. The film is free-standing and has that mean ε, and the sunlight is AM1.5G. The sphere is far smaller than the wavelength, and a value for a range is a mean over photon energy. The dip is the lowest clear local minimum from 390 to 750 nm, and its place is only rough.", "The lowest plasmon is taken as the first energy at which ε₁ rises through zero with an ε₂ under 2, or under 5 if that zero is sharp. The strongest peak of energy loss can lie far higher. Over 8 eV ε₁ often grazes zero, so the plasmon can be many eV wide, and another zero could have counted. Its energy hasn't been tested against measurement."], "values": {"unscreened_plasma_energy_of_free_electrons_eV": 4.75, "least_unscreened_plasma_energy_over_polarisations_eV": 4.46, "polarisation_of_plasmon_and_onset": "none, as they are those of the mean ε", "lowest_plasmon_eV": 19.6, "interband_onset_eV": null, "reflectance_percent": {"450 nm": 64, "550 nm": 63, "633 nm": 60, "650 nm": 60}, "permittivity_at_633_nm": {"ε1": -2.0, "ε2": 26}, "dip_in_reflectance": {"wavelength_nm": 630, "reflectance_percent": 60}, "interband_ε2": {"0.5 eV": 28, "0.75 eV": 24, "1 eV": 51, "1.25 eV": 56, "1.5 eV": 34, "2 eV": 26, "3 eV": 11, "5 eV": 6.7}, "plasmonic_quality_−ε1/ε2_at_633_nm": 0.08, "colour_CIELAB": {"L*": 84, "a*": -3, "b*": -1, "C*": 3}, "sunlight_absorbed_by_an_opaque_piece_percent": 35, "daylight_through_a_10_nm_film_percent": 16, "width_of_hyperbolic_range_eV": 0.0, "absorption_of_a_small_sphere_in_water_um2_per_um3": {"400 to 700 nm": 13, "700 to 1350 nm": 3.5}, "mean_interband_ε2_from_800_to_2500_nm": 40}, "structure": {"cell": {"a": 3.994, "c": 7.691}, "sites": [["Pt", "1a", 0, 0, 0], ["Pt", "4i", 0, 0.5, 0.263], ["In", "1c", 0.5, 0.5, 0], ["Sn", "1b", 0, 0, 0.5]], "relaxed_in": "r²SCAN", "starting_structure": "a calculated one from the Alexandria database"}, "ground_state": {"method": "r²SCAN", "program": "dft", "energy_above_hull_meV_per_atom": 42, "magnetic_order": "none"}, "notes_on_the_results": {"notes": ["The free electrons' plasma energy is 4.75 eV (4.9 across c and 4.5 along c). The mean ε₁ first rises through zero at 0.74 eV, but with an ε₂ of 29 that is too damped to count as a plasmon. The lowest zero that is sharp, or has little loss, is the plasmon at 19.60 eV.", "Up to 8 eV, the mean ε₂ of the transitions between bands has a local peak of 56 at 1.2 eV. It is already over 1 at 0.3 eV, the lowest energy that is looked at, so no onset is given. A clear window, in which it stays under 1 just above the plasmon, is looked for only where the plasmon lies under 5 eV.", "At 633 nm, by axis, ε is 1.4 + 28i across c and −8.8 + 22i along c. Depending on the polarisation, it reflects 58% across c and 64% along c, a contrast of 6 points.", "The absorption of a small sphere of it in water has no strong, clear peak between 0.5 and 5 eV, but rises to 66 μm² per μm³ by 5 eV. The sphere's plasmon needs ε₁ near −3.5 and a small ε₂.", "From 5.63 eV to 7.03 eV, ε₁ is negative for one polarisation and positive for another, and that is the widest of several such stretches. But to count as hyperbolic it has to be larger in size than ε₂ in both, and no such range is 0.05 eV wide. Within that stretch it comes nearest at 5.88 eV, where ε is −0.26 + 5.8i across c and 0.64 + 5.2i along c."]}, "run_times": {"this_property": ["r²SCAN single point with independent-particle optics (7 atoms, 486 k-points, 122 bands, k·p interpolation between the k-points): 70 s on 4 vCPUs (AMD EPYC)."]}}